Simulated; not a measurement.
{"material": "P-6m2 NbN(10-10) on Pnma IrGe(001)", "family": "joints between two conductors", "design": {"substrate": "IrGe", "film": "NbN P-6m2", "fit": 1}, "method": "One abrupt interface between two stoichiometric slabs in vacuum, at 0 K, with the film strained to the substrate. Indices are on the axes of each space group's standard setting. Each crystal was relaxed beforehand in r²SCAN+rVV10 in VASP. The learned potential PET-MAD ranked its faces and endings, and with D3 chose the arrangement, and but for magnetic metals and some other magnets set the film's thinning and inner displacements and each slab's far face, which DFT holds as they are. r²SCAN+rVV10 in our DFT code (PAW, 480 eV, dipole correction) relaxed up to 6 Å on each side of the interface, and the same atoms of each slab alone, for up to three pairs of endings. The values are those of the pair with the highest work of separation less the cost of its two cuts, which is the potential's less what the bare slabs gain in DFT.", "check_against_measurements": {"summary": "The works were compared with published values for 30 pairs. The 6 pairs of solid elements, whose values rest on estimated surface energies, were 0.27 J/m² off (root mean square), but the 24 of a metal on a carbide, nitride or boride, mostly measured as liquid drops and then raised by 28% (the median by which the solid metals' calculated surface energies exceed their liquids' measured surface tensions), were 1.3 J/m² too high on average, and their differences hardly beat predicting none (1.15 against 1.26 J/m²). The work functions of 41 faces, nearly all of elements, were 0.31 eV off, and 0.11 eV too low on average. Works between other compounds, and the distance, are unchecked. About a fifth of the library was added after this comparison: most of its magnets, ordered alloys and semimetals, every crystal of over 24 atoms, and those with Pr, Nd or a noble gas.", "properties": {"work of separation": {"bar": "missed, with an error in a change of 1.18 J/m², against a bar of 0.45 and 1.44 for predicting no change", "least_change_taken_as_resolved": "1.45 J/m²"}, "contact potential": {"bar": "missed, with an error in a change of 0.41 eV, against a bar of 0.30 and 0.82 for predicting no change", "least_change_taken_as_resolved": "0.45 eV"}}}, "warnings": ["Nothing tests how far the two crystals would react in time, or whether this interface could be grown. Other faces, endings or oxygen contents can give very different values."], "substrate": {"formula": "IrGe", "space_group": "Pnma", "lattice_lengths_A": [5.56, 3.551, 6.255], "face": "(001)", "cells_in_the_ending": 1, "outer_planes_before_relaxing": "Ge, Ir at 0.8 Å, Ir at 1.3 Å, Ge at 2.2 Å", "on_the_relaxed_bare_face": "each element's outermost atom lies at a depth of 0.0 Å for Ge and 0.8 Å for Ir", "bare_work_function_eV": 4.74}, "film": {"formula": "NbN", "space_group": "P-6m2", "lattice_lengths_A": [2.948, 2.948, 2.873], "face": "(10-10)", "cells_in_the_ending": 1, "outer_planes_before_relaxing": "N, Nb at 0.9 Å, N at 2.6 Å", "on_the_relaxed_bare_face": "each element's outermost atom lies at a depth of 0.0 Å for N and 0.6 Å for Nb", "note": "The lattice lengths are the unstrained crystal's, and the bare levels the strained film's.", "bare_work_function_eV": 5.55}, "fit": "7 cells of NbN(10-10) on 3 of IrGe(001), with [2-423] along [1-10], in 59.2 Å² and 118 atoms; the film is strained by +1.6% and −1.7% in the plane and +0.0% along its normal", "values": {"work_of_separation_J_per_m2": 1.91, "shortest_distance_across_A": 1.9, "contact_potential_eV": 0.81}, "standard_errors": {}, "definitions": {"work_of_separation_J_per_m2": "The energy to part the interface into two relaxed slabs, with the film still strained.", "shortest_distance_across_A": "The shortest distance between an atom of the substrate and one of the film.", "contact_potential_eV": "The film's work function less the substrate's, on the bare faces that join."}, "search": ["the learned potential PET-MAD, with D3's dispersion, relaxed 32 placings, and has a work of separation of 1.86 J/m² for this one", "IrGe ends, before relaxing and in one cell of its face, in Ge, Ir at 0.8 Å, Ir at 1.3 Å, Ge at 2.2 Å", "NbN ends, before relaxing and in one cell of its face, in N, Nb at 0.9 Å, N at 2.6 Å"], "other_endings": [], "bonding": "shortest distance across 1.90 Å (N–Ge, the film's atom first); contacts within 1.17 times their covalent radii and 0.7 Å of both atoms' shortest: N–Ge 5.1 per nm² at 1.90–1.94 Å, N–Ir 5.1 per nm² at 2.13–2.22 Å", "structure": {"cell_A": [[3.551, 5.56, 0.0], [-7.102, 5.56, 0.0], [0.0, 0.0, 38.4]], "symbols": "Ge Ir Ir Ge Ge Ir Ir Ge Ge Ir Ir Ge Ge Ir Ir Ge Ge Ir Ir Ge Ge Ir Ir Ge Ge Ir Ir Ge Ge Ir Ir Ge Ge Ir Ir Ge Ge Ir Ir Ge Ge Ir Ir Ge Ge Ir Ir Ge Nb N Nb N Nb N Nb N Nb N Nb N Nb N Nb N Nb N Nb N Nb N Nb N Nb N Nb N Nb N Nb N Nb N Nb N Nb N Nb N Nb N Nb N Nb N Nb N Nb N Nb N Nb N Nb N Nb N Nb N Nb N Nb N Nb N Nb N Nb N", "substrate_atoms": 48, "positions_from_the_learned_potential_A": [[-2.66, 7.22, 7.34], [-0.89, 5.58, 8.05], [-0.89, 8.38, 8.48], [-2.66, 10.04, 9.31], [-0.89, 6.65, 10.28], [-2.66, 8.34, 11.09], [-6.21, 5.57, 11.61], [-4.44, 3.84, 12.44], [-2.66, 7.28, 13.42], [-0.86, 5.54, 14.27], [-0.88, 8.32, 14.7], [-2.72, 10.13, 15.59], [-0.75, 6.49, 16.57], [-2.4, 8.27, 17.13], [-6.54, 5.56, 18.06], [-4.57, 4.17, 18.39], [0.89, 1.66, 7.34], [-4.44, 5.58, 8.05], [-4.44, 8.38, 8.48], [0.89, 4.48, 9.31], [-4.44, 6.65, 10.28], [0.89, 2.78, 11.09], [0.89, 5.57, 11.61], [-4.44, 9.4, 12.44], [0.89, 1.72, 13.42], [-4.46, 5.55, 14.3], [-4.42, 8.31, 14.77], [0.92, 4.46, 15.59], [-4.42, 6.59, 16.63], [0.86, 2.66, 17.2], [1.04, 5.38, 18.06], [-4.31, 8.97, 18.36], [0.89, 7.22, 7.34], [2.66, 5.58, 8.05], [-0.89, 2.82, 8.48], [-2.66, 4.48, 9.31], [-0.89, 1.09, 10.28], [-2.66, 2.78, 11.09], [-2.66, 5.57, 11.61], [-0.89, 3.84, 12.44], [0.89, 7.28, 13.42], [2.63, 5.56, 14.21], [-0.9, 2.77, 14.75], [-2.66, 4.54, 15.59], [-1.06, 1.09, 16.52], [-2.86, 2.81, 17.26], [-2.6, 5.58, 18.07], [-0.93, 3.74, 18.35], [-3.53, 10.18, 31.06], [1.55, 5.02, 30.23], [2.3, 3.82, 28.54], [0.28, 4.22, 27.68], [-3.53, 10.18, 25.97], [1.55, 5.02, 25.13], [2.3, 3.82, 23.41], [0.27, 4.22, 22.57], [1.02, 3.0, 20.84], [1.47, 5.02, 20.15], [-1.5, 1.44, 31.06], [0.02, 7.4, 30.23], [0.78, 6.21, 28.54], [-1.25, 6.61, 27.68], [-1.5, 1.44, 25.97], [0.02, 7.4, 25.13], [0.78, 6.2, 23.42], [-1.25, 6.61, 22.59], [-0.48, 5.45, 20.86], [0.02, 7.43, 20.22], [1.04, 3.03, 31.06], [-0.99, 3.43, 30.23], [-0.23, 2.24, 28.54], [-2.26, 2.63, 27.68], [1.04, 3.03, 25.97], [-0.99, 3.43, 25.13], [-0.23, 2.23, 23.41], [-2.25, 2.62, 22.59], [-1.54, 1.41, 20.81], [-0.99, 3.42, 20.23], [-3.02, 3.83, 31.06], [-5.05, 4.22, 30.23], [-0.74, 8.59, 28.54], [-2.77, 8.99, 27.68], [-3.02, 3.82, 25.97], [-5.05, 4.22, 25.13], [-0.74, 8.59, 23.43], [-2.77, 8.98, 22.57], [-1.99, 7.78, 20.84], [-4.98, 4.18, 20.26], [-0.48, 5.42, 31.06], [-2.51, 5.81, 30.23], [-1.75, 4.62, 28.54], [-3.78, 5.02, 27.68], [-0.49, 5.41, 25.97], [-2.51, 5.81, 25.13], [-1.75, 4.62, 23.43], [-3.78, 5.03, 22.59], [-3.0, 3.81, 20.92], [-2.52, 5.82, 20.17], [-4.54, 6.21, 31.06], [0.53, 1.05, 30.23], [-5.81, 5.41, 28.54], [2.81, 5.81, 27.68], [-4.54, 6.21, 25.97], [0.53, 1.05, 25.13], [-5.82, 5.41, 23.41], [2.81, 5.81, 22.56], [-3.52, 10.2, 20.85], [0.53, 0.98, 20.05], [-2.01, 7.8, 31.06], [-4.03, 8.19, 30.23], [-3.27, 7.0, 28.54], [-5.3, 7.4, 27.68], [-2.01, 7.8, 25.97], [-4.03, 8.19, 25.13], [-3.28, 7.0, 23.41], [-5.31, 7.4, 22.54], [-4.54, 6.21, 20.83], [-4.06, 8.23, 20.14]], "relaxed_positions_A": [[-2.66, 7.22, 7.34], [-0.89, 5.58, 8.05], [-0.89, 8.38, 8.48], [-2.66, 10.04, 9.31], [-0.89, 6.65, 10.28], [-2.66, 8.34, 11.09], [-6.21, 5.57, 11.61], [-4.44, 3.84, 12.44], [-2.66, 7.28, 13.42], [-0.9, 5.55, 14.26], [-0.86, 8.32, 14.69], [-2.7, 10.11, 15.58], [-0.76, 6.45, 16.58], [-2.37, 8.22, 17.11], [-6.57, 5.61, 18.1], [-4.64, 4.18, 18.4], [0.89, 1.66, 7.34], [-4.44, 5.58, 8.05], [-4.44, 8.38, 8.48], [0.89, 4.48, 9.31], [-4.44, 6.65, 10.28], [0.89, 2.78, 11.09], [0.89, 5.57, 11.61], [-4.44, 9.4, 12.44], [0.89, 1.72, 13.42], [-4.45, 5.57, 14.27], [-4.42, 8.34, 14.75], [0.92, 4.49, 15.54], [-4.45, 6.61, 16.61], [0.89, 2.72, 17.18], [1.05, 5.4, 18.04], [-4.26, 8.95, 18.37], [0.89, 7.22, 7.34], [2.66, 5.58, 8.05], [-0.89, 2.82, 8.48], [-2.66, 4.48, 9.31], [-0.89, 1.09, 10.28], [-2.66, 2.78, 11.09], [-2.66, 5.57, 11.61], [-0.89, 3.84, 12.44], [0.89, 7.28, 13.42], [2.66, 5.58, 14.2], [-0.91, 2.79, 14.76], [-2.69, 4.51, 15.6], [-1.02, 1.11, 16.51], [-2.91, 2.78, 17.32], [-2.66, 5.57, 18.08], [-0.94, 3.73, 18.34], [-3.53, 10.18, 31.05], [1.54, 5.02, 30.23], [2.3, 3.82, 28.53], [0.27, 4.22, 27.68], [-3.54, 10.18, 25.97], [1.54, 5.02, 25.12], [2.29, 3.82, 23.42], [0.27, 4.21, 22.56], [1.02, 3.02, 20.85], [1.48, 5.04, 20.19], [-1.5, 1.44, 31.05], [0.02, 7.4, 30.23], [0.78, 6.21, 28.53], [-1.25, 6.6, 27.68], [-1.51, 1.44, 25.97], [0.02, 7.4, 25.12], [0.78, 6.21, 23.42], [-1.26, 6.6, 22.59], [-0.48, 5.45, 20.86], [0.01, 7.41, 20.29], [1.03, 3.03, 31.05], [-1.0, 3.43, 30.23], [-0.24, 2.23, 28.53], [-2.27, 2.63, 27.68], [1.03, 3.03, 25.97], [-1.0, 3.43, 25.12], [-0.24, 2.24, 23.41], [-2.26, 2.64, 22.58], [-1.54, 1.42, 20.83], [-0.99, 3.41, 20.22], [-3.03, 3.83, 31.05], [-5.06, 4.22, 30.23], [-0.75, 8.59, 28.53], [-2.78, 8.99, 27.68], [-3.03, 3.82, 25.97], [-5.06, 4.22, 25.12], [-0.74, 8.59, 23.43], [-2.77, 8.99, 22.57], [-1.99, 7.78, 20.87], [-5.0, 4.18, 20.28], [-0.49, 5.41, 31.05], [-2.52, 5.81, 30.23], [-1.76, 4.62, 28.53], [-3.79, 5.02, 27.68], [-0.49, 5.41, 25.97], [-2.52, 5.81, 25.12], [-1.76, 4.62, 23.43], [-3.78, 5.02, 22.58], [-3.0, 3.82, 20.91], [-2.52, 5.83, 20.19], [-4.55, 6.21, 31.05], [0.52, 1.04, 30.23], [-5.82, 5.41, 28.53], [2.8, 5.81, 27.68], [-4.55, 6.21, 25.97], [0.52, 1.04, 25.12], [-5.82, 5.41, 23.42], [2.8, 5.81, 22.56], [-3.53, 10.2, 20.88], [0.53, 0.98, 20.12], [-2.01, 7.8, 31.05], [-4.04, 8.19, 30.23], [-3.28, 7.0, 28.53], [-5.31, 7.4, 27.68], [-2.02, 7.79, 25.97], [-4.04, 8.19, 25.12], [-3.28, 7.0, 23.42], [-5.32, 7.4, 22.54], [-4.54, 6.22, 20.84], [-4.07, 8.23, 20.17]], "largest_force_eV_per_A": 0.043}, "run_times": ["structure search with the learned potential PET-MAD and D3 (118 atoms): 183 s on 16 vCPUs (AMD EPYC).", "r²SCAN+rVV10 relaxation of a slab in our DFT code, 3 runs (48 to 118 atoms): 75 to 290 s each on 16 vCPUs (AMD EPYC, Intel Xeon).", "r²SCAN+rVV10 single point of a slab in our DFT code, 3 runs (48 to 118 atoms): 27 to 263 s each on 16 vCPUs (AMD EPYC, Intel Xeon)."]}